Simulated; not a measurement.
{"formula": "MgVO3", "space_group": "Cmcm", "property": "Bader charges", "method": {"name": "r²SCAN+U (U = 1 eV on V), with Bader's analysis of the density", "program": "our DFT code", "known_error": "In our tests on over 100 crystals, our DFT code's and VASP's mean charges of an element differed by 0.01 e in the median, and by about 0.3 e at most, in perchlorates, where our DFT code's match a calculation with all the electrons."}, "notes": ["Sites are numbered by element in the order of the structure's list, and are given only where an element's atoms differ by 0.05 e or more.", "A Bader charge is not an oxidation state: in a salt it's usually smaller, and in an alloy it also counts how the atoms share the space.", "Our own script averages the atoms' charges, and gives any maximum of the density on a bond between two like atoms of a non-metal or metalloid to those atoms.", "The remaining notes are on the crystal's structure and ground state.", "r²SCAN+U can choose the wrong magnetic order, or give one to a crystal that really has none.", "A U can give moments to a compound with one d electron that really has none, as it does the metal SrVO₃, and VO₂, whose ions really pair."], "caution": "The crystal's structure or ground state is in some doubt; see the notes after the results.", "structure": {"cell": {"a": 5.258, "b": 10.106, "c": 5.228}, "sites": [["Mg", "4c", 0, 0.0744, 0.25], ["V", "4c", 0, 0.4294, 0.25], ["O", "4c", 0, 0.2662, 0.25], ["O", "8e", 0.2623, 0, 0]], "relaxed_in": "r²SCAN+U (U = 1 eV on V)", "starting_structure": "a calculated one from the Materials Project"}, "values": {"mean_charges_e": {"Mg": 1.76, "V": 2.14, "O": -1.3}, "charges_of_unlike_sites_e": {"O1": -1.13, "O2": -1.39}, "mean_basin_volumes_Å3": {"Mg": 5.0, "V": 8.0, "O": 17.9}}, "ground_state": {"method": "r²SCAN+U", "program": "our DFT code", "energy_above_hull_meV_per_atom": 0, "magnetic_order": "antiferromagnetic", "kind_of_order_is_decided_in_this_method": false}, "notes_on_the_results": {"notes": ["The basins leave out 4% of the cell, where the density is under 0.001 electrons per bohr³.", "The remaining notes are on the crystal's structure and ground state.", "The magnetic order is undecided, since the lowest states are too close to rank with confidence.", "The gap depends on the order: in r²SCAN+U and on the same k-points, another state, with a net moment of 1.0 μB per formula unit, has a gap that is 0.14 eV narrower."]}, "run_times": {"this_property": ["Our DFT code, r²SCAN+U single point with Bader charges (20 atoms, 144 k-points, spin-polarised): 35 s on 16 vCPUs (AMD EPYC)."]}}